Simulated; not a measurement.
{"step": "RuCl2(CO)3* + BH2* → RuCl(CO)3* + BH2Cl*", "face": "Ru(0001)", "about": "Part of a network of reactions for the thermal atomic layer deposition of Ru on itself. The slab was cut from the crystal at rev-vdW-DF2's lattice (a = 2.711, c = 4.276 Å), and is 6.4 Å thick, with its lowest 50% of atoms held. In rev-vdW-DF2's tests of this slab with Cl, CO and an adatom, a finer k-mesh than the energies' moved an energy of adsorption by up to 0.01 eV (0.5%), a wider cell (where the site was the same) by 0.01 eV (0.6%), and more held layers by 0.07 eV (3.3%), where the percentages are of those energies' mean size.", "method": "Plane-wave PAW DFT in our DFT code. rev-vdW-DF2 made the structures and vibrations, from starts that learned potentials proposed, and r²SCAN+rVV10, optB88-vdW and RPBE are single points on those structures. optB88-vdW is close kin to rev-vdW-DF2, so their agreement shows little, and RPBE has no dispersion, so it binds large fragments too weakly. A star marks what is adsorbed. Each fragment is alone in its cell on a clean face, where a film that grows is crowded and rough. Energies are electronic, with no zero-point energy unless they say so. The slab is Ru100, with its lowest 50 atoms held, in a cell of 1.59 nm² by 25 Å, with a dipole correction. Its k-mesh is 2×2 shifted for structures and 3×3 shifted for energies, which are extrapolated from a Gaussian smearing of 0.2 eV. Each energy had a search for lower electronic states. rev-vdW-DF2's also tested for a magnet, and the other methods have spin only where it found one. Wavenumbers are with the slab held still, so by the reduced mass the stretch of a bond to one of its atoms is too low, by up to about half where that atom is much the lighter. Reactants and products are each at their lowest found, and apart, from runs that aren't among those timed here. For a metal complex that any cycle doses, a whole silane, H2, O2, O3 and N2O, that is only among the forms in which it lands from the gas. Atoms count as bonded within 1.22 times the sum of their covalent radii plus 0.1 Å, and hollows of different stacking aren't told apart.", "search": "The learned potential PET-MAD began 18 scans and 40 guesses with the bonds half made, and refined the lowest, which it also tried at 24 other places. Another learned potential climbed from 32 copies of the lowest tops. DFT tried 2 of the lowest paths, and a lower one may exist. Moves between sites and conformers are taken to be faster than the step. One calculator jumped between all these structures, which is the likely cause of any warning on its trajectory's energy.", "known_errors": ["Against 15 barriers of small molecules on Ru, Rh, Ir and NiAl, derived from measurements (three are those of functionals that match molecular beams, one of them RPBE), the mean absolute error was 0.41 eV (46% of the mean size) in rev-vdW-DF2, 0.50 (55%) in r²SCAN+rVV10, 0.35 (39%) in optB88-vdW and 0.16 (18%) in RPBE. On average rev-vdW-DF2 put the 7 from the gas 0.56 eV (77%) too low, the 5 splittings on the surface 0.29 eV (31%) too low and the 3 recombinations 0.28 eV (22%) too high. In rev-vdW-DF2, 29 differences between them of over 0.2 eV (0.87 on average) were 58% off, and 86% had the right sign. So rev-vdW-DF2 missed our pass mark (0.2 eV and 25%, with differences under 50% off and 85% right in sign). RPBE met it. Trends between faces are barely tested. No measured case had a halogen, a precursor or a large ligand, or was on Mo or a silicide.", "In all 26 whole reactions that were checked against tabulated enthalpies (of metal halides, carbonyls and RuO₄), all four methods put the way from the gaseous precursor to the film too far uphill, by a mean 1.6 to 1.9 eV a molecule (47% to 57% of the mean size). Their spread doesn't show this error, and how it's shared among the steps is unknown.", "A random 162 steps were searched again on PET-MAD alone, about three times as hard and from another seed. In rev-vdW-DF2 its top was over 0.1 eV lower (about 14% of a typical barrier) in 24, and that much higher in 11. Only 10 of the lower ones were converged saddles that lead to the products, and those were at most 0.5 eV lower.", "As a test of the program alone, VASP made r²SCAN+rVV10 single points on the same structures for 1099 steps of smaller fragments without spin. Its barriers differed from our DFT code's by a mean 0.004 eV (0.6% of their mean size), and by at most 0.03."], "outcome": "On the lowest proposed path DFT couldn't converge this step's saddle, so the barrier is only an estimate, which may be too high or too low. The top is no stationary point: DFT relaxed it with its reacting coordinates held where PET-MAD's path was highest, and with springs on any other bond within the adsorbate that was about to part. ", "reaction_energy_eV": {"rev-vdW-DF2": -0.44, "r²SCAN+rVV10": -0.5, "optB88-vdW": -0.36, "RPBE": -0.34, "range": "0.16 eV, 39% of their mean size (0.14 eV without RPBE)", "signs": "agree"}, "in_rev-vdW-DF2": {"apart": {"RuCl2(CO)3*": "Ru to 3 Ru; C to 1 Ru (×2); Cl to 2 Ru (×2)", "BH2*": "B to 3 Ru; H to 1 Ru (×2)", "RuCl(CO)3*": "Ru to 3 Ru; C to 1 Ru (×2); C to 3 Ru; Cl to 1 Ru", "BH2Cl*": "B to 3 Ru; H to 1 Ru (×2); Cl to 1 Ru"}, "at_the_top": {"bonds_to_the_slab_Å": {"Ru1–Ru(s)": [2.68, 2.79, 2.8], "C4–Ru(s)": [2.04], "C6–Ru(s)": [2.06], "Cl8–Ru(s)": [2.43], "Cl9–Ru(s)": [2.49, 2.54, 2.67], "B10–Ru(s)": [2.11, 2.12, 2.17], "H11–Ru(s)": [1.87], "H12–Ru(s)": [1.85]}, "own_bonds_Å": {"Ru1–C2": 1.92, "C2–O3": 1.15, "Ru1–C4": 1.95, "C4–O5": 1.22, "Ru1–C6": 2.03, "C6–O7": 1.19, "Ru1–Cl8": 2.72, "Ru1–Cl9": 2.7, "Cl8–B10": 2.19, "B10–H11": 1.3, "B10–H12": 1.31}, "bader_charge_e": -1.28, "bader_charges_e": {"Ru1": 0.62, "C2": 0.95, "O3": -1.09, "C4": 0.62, "O5": -1.1, "C6": 0.73, "O7": -1.1, "Cl8": -0.45, "Cl9": -0.45, "B10": 0.82}, "work_function_eV": {"clean": 5.29, "with_it": 5.45}, "d_band_centre_of_the_bonded_atoms_when_clean_eV": -1.46, "largest_move_of_a_slab_atom_Å": 0.09, "wavenumbers_cm-1": "140i 38 43 55 76 89 92 97 109 118 149 205 206 219 223 334 347 378 385 390 406 424 435 441 450 476 576 605 734 894 1159 1548 1729 1821 1894 1999", "structure_Å": "Ru1 0.00 0.00 2.26; C2 -0.22 0.07 4.17; O3 -0.42 0.16 5.30; C4 -0.66 1.80 1.88; O5 -1.18 2.83 2.29; C6 -1.81 -0.90 2.11; O7 -2.70 -1.23 2.82; Cl8 2.46 1.12 2.48; Cl9 1.18 -2.41 2.03; B10 4.07 2.17 1.43; H11 3.99 3.39 1.89; H12 5.11 1.50 1.86; Ru(s) -1.45 -0.98 0.08; Ru(s) 1.28 -1.00 -0.01; Ru(s) -0.07 1.39 -0.03; Ru(s) 2.60 1.33 0.07; Ru(s) -0.06 -3.35 0.03; Ru(s) 2.65 -3.34 0.01; Ru(s) 5.43 1.32 0.05; Ru(s) 4.00 3.78 0.06"}}, "notes": ["Whatever has over nine atoms other than H is in a wider cell than the rest. Each energy is taken against its own cell's clean slab."], "notes_on_the_results": {"doubts": ["RuCl(CO)3* has a ligand that touches its Ru only by another atom than the usual C, which is 2.65 Å away."]}, "run_times": ["a search for a fragment's poses with the learned potential PET-MAD (109 atoms): 1,861 s on 16 vCPUs (AMD EPYC).", "a search for a step's saddles with the learned potential PET-MAD (112 atoms): 2,763 s on 16 vCPUs (Intel Xeon).", "rev-vdW-DF2 search for a saddle and its ends in our DFT code, with the learned potential PET-MAD choosing the steps (112 atoms): 3,206 s on 16 vCPUs (AMD EPYC).", "rev-vdW-DF2 relaxation of a slab in our DFT code (100 atoms): 82 s on 16 vCPUs (AMD EPYC).", "rev-vdW-DF2 single point on a slab in our DFT code, with a search for lower electronic states, 3 runs (100 to 112 atoms): 47 to 1,880 s each on 16 vCPUs (AMD EPYC, Intel Xeon).", "r²SCAN+rVV10 single point on a slab in our DFT code, with a search for lower electronic states, 2 runs (100 to 112 atoms): 266 to 380 s each on 16 vCPUs (AMD EPYC).", "optB88-vdW single point on a slab in our DFT code, with a search for lower electronic states, 2 runs (100 to 112 atoms): 78 to 113 s each on 16 vCPUs (AMD EPYC).", "RPBE single point on a slab in our DFT code, with a search for lower electronic states, 2 runs (100 to 112 atoms): 54 to 183 s each on 16 vCPUs (AMD EPYC, Intel Xeon).", "searches for saddles and their ends with a learned potential, and not DFT (112 atoms): 19 s on one shared H100.", "rev-vdW-DF2 force constants of an adsorbate by finite differences in our DFT code, 2 runs (112 atoms): 1,220 to 1,468 s each on 16 vCPUs (AMD EPYC)."]}